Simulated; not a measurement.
{"formula": "AuInBi", "space_group": "C2/m", "property": "orbital make-up of the electronic states", "method": {"name": "r²SCAN+rVV10, with Löwdin's projections of the states", "program": "our DFT code", "known_error": "In our tests on 61 crystals, our DFT code and VASP agreed within 0.05 eV on a centre and 1 point on a share nine times in ten, but another choice of orbitals often changes a share by 10 to 60% of itself, and typically moves a centre by 0.1 eV, or by 0.3 for an early metal's d and 0.7 for a metal's p."}, "notes": ["Our DFT code projects the states on free atoms' orbitals, made orthogonal by Löwdin's method, and our own script averages over energy, so counts and shares are approximate.", "A shell's centre is the mean energy of the middle 80% of its filled states, over all its element's atoms, and its marks are the means around their 10% and 90% points. Its count includes its share of the bonds, so a formally empty shell has one too.", "Energies are from the Fermi level, and states are counted down to −12 eV, or −17 for In 5s, In 5p, Bi 6s and Bi 6p. A shell may have gaps between its marks, so its centre is a mean and needn't be a level. Weight in a distant band can pull a mark far out, and the centre too.", "Densities of states are of both spins, and are converged to about 5%, except beside narrow peaks and in dips. Those at the Fermi level are averaged over about 0.1 eV, so beside a steep edge they take in its tail.", "The rest of the states lies in shells that aren't named, such as most elements' outer s, or in no orbital, as between the atoms. Most metals' empty p shells aren't projected on, so their neighbours' counts and shares take in part of that weight.", "These states are calculated without spin–orbit coupling, which would split Au 5d, Bi 6p and In 5p."], "values": {"filled_shells": {"Au 5d": {"electrons_per_atom": 9.6, "centre_eV": -5.15, "lower_mark_eV": -6.1, "upper_mark_eV": -4.1}, "In 5s": {"electrons_per_atom": 1.3, "centre_eV": -5.73, "lower_mark_eV": -8.4, "upper_mark_eV": -1.5}, "In 5p": {"electrons_per_atom": 2.0, "centre_eV": -3.79, "lower_mark_eV": null, "upper_mark_eV": -0.7}, "Bi 6s": {"electrons_per_atom": 1.9, "centre_eV": -10.78, "lower_mark_eV": -12.2, "upper_mark_eV": -4.8}, "Bi 6p": {"electrons_per_atom": 3.2, "centre_eV": -2.75, "lower_mark_eV": -6.3, "upper_mark_eV": -0.5}}, "states_at_the_fermi_level_per_eV_per_atom": 0.34, "mean_states_per_eV_per_atom_in_ranges_from_the_fermi_level": {"−1.5 to 0 eV": 0.45, "−0.3 to 0 eV": 0.35, "0 to 0.3 eV": 0.34, "0 to 1.5 eV": 0.34}, "shares_at_the_fermi_level_percent": {"Bi 6p": 54, "In 5p": 22, "Au 5d": 7, "In 5s": 6, "Bi 6s": 3, "the rest": 8}, "states_at_the_fermi_level_per_eV_per_atom_of_its_element": {"Au 5d": 0.067, "In 5s": 0.064, "In 5p": 0.22, "Bi 6s": 0.026, "Bi 6p": 0.54}}, "structure": {"cell": {"a": 7.869, "b": 4.564, "c": 9.046, "beta": 107.31}, "sites": [["Au", "4i", 0.0955, 0, 0.2878], ["In", "4i", 0.2056, 0, 0.6154], ["Bi", "4i", 0.3766, 0, 0.135]], "relaxed_in": "r²SCAN+rVV10", "starting_structure": "a calculated one from the Alexandria database"}, "ground_state": {"method": "r²SCAN+rVV10", "program": "our DFT code", "energy_above_hull_meV_per_atom": 38, "magnetic_order": "none"}, "notes_on_the_results": {"notes": ["Part of In 5p lies far down, among the s bands, which pull its lower mark down to −9.2 eV, so that isn't given as a value.", "Within 1.5 eV of the Fermi level the density of states, per eV and atom and averaged over about 0.1 eV, is highest (0.54) at −1.25 eV. Within 1.5 eV of the Fermi level it is lowest (0.31) at +1.30 eV.", "The remaining notes are on the crystal's structure and ground state.", "The crystal's structure is within 0.1 Å of space group R-3m."]}, "run_times": {"this_property": ["Our DFT code, r²SCAN+rVV10 single point with density of states (6 atoms, 9×9×9 k-mesh, 17×17×17 k-mesh for the density of states): 39 s on 16 vCPUs (AMD EPYC)."]}}